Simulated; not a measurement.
{"formula": "C10H8Ag3ClN2O4S2", "space_group": "C2/c", "property": "electric field gradients and quadrupole couplings", "method": {"name": "r²SCAN+rVV10", "program": "dft", "known_error": "In our tests on 74 crystals, 83 quadrupole couplings of various elements lay typically 10% from the measured ones, and within 25% four times in five, though small ones can be far off."}, "notes": ["The gradients are for atoms at rest. Vzz is the tensor's principal value of largest size. A coupling is the size of eQVzz/h, for the isotope's tabulated quadrupole moment Q (Stone, IAEA, INDC(NDS)-0833, 2021). A site's number counts its element's sites in the structure's order.", "Our tests had no ²H, and no ¹⁴N in a molecule. Where water or a CH₃, NH₃ or NH₄ group turns, a measured coupling is an average, and can be far smaller.", "The remaining notes are on the crystal's structure and ground state.", "r²SCAN+rVV10 puts Cu's and Ag's filled d levels too high, so such a compound's gap is typically 0.6 to 1.1 eV too narrow, and can close."], "caution": "Some of these results are doubtful; see the notes after them.", "structure": {"cell": {"a": 9.81, "b": 23.28, "c": 6.771, "beta": 113.69}, "sites": [["Ag", "4e", 0, 0.0551, 0.25], ["Ag", "8f", 0.123, 0.4674, 0.1436], ["C", "8f", -0.0044, 0.2835, 0.5178], ["C", "8f", 0.0748, 0.3361, 0.0404], ["C", "8f", 0.1497, 0.3843, 0.5637], ["C", "8f", 0.1504, 0.2825, 0.6103], ["C", "8f", 0.2291, 0.3332, 0.6348], ["O", "8f", 0.0557, 0.1481, 0.6236], ["O", "8f", 0.1197, 0.0761, 0.8944], ["N", "8f", 0.0002, 0.3855, 0.4829], ["H", "8f", 0.0675, 0.2443, 1.0006], ["H", "8f", 0.1503, 0.166, 0.2958], ["H", "8f", 0.1951, 0.3401, 0.1078], ["H", "8f", 0.2082, 0.2421, 0.6621], ["S", "8f", 0.2383, 0.4493, 0.5556], ["Cl", "4e", 0, 0.8879, 0.25]], "relaxed_in": "r²SCAN+rVV10", "starting_structure": "a measured one from the Crystallography Open Database"}, "values": {"sites": {"Ag1": {"Vzz_1e21_V_per_m2": -21.2, "asymmetry": 0.34}, "Ag2": {"Vzz_1e21_V_per_m2": 14.7, "asymmetry": 0.72}, "C1": {"Vzz_1e21_V_per_m2": 2.7, "asymmetry": 0.06}, "C2": {"Vzz_1e21_V_per_m2": 2.99, "asymmetry": 0.93}, "C3": {"Vzz_1e21_V_per_m2": -2.01, "asymmetry": 0.74}, "C4": {"Vzz_1e21_V_per_m2": 3.75, "asymmetry": 0.05}, "C5": {"Vzz_1e21_V_per_m2": 2.49, "asymmetry": 0.31}, "O1": {"Vzz_1e21_V_per_m2": 19.6, "asymmetry": 0.02, "isotope": "17O", "quadrupole_coupling_size_MHz": 12.2, "highest_NQR_line_MHz": 3.65}, "O2": {"Vzz_1e21_V_per_m2": 19.7, "asymmetry": 0.03, "isotope": "17O", "quadrupole_coupling_size_MHz": 12.2, "highest_NQR_line_MHz": 3.65}, "N": {"Vzz_1e21_V_per_m2": -6.23, "asymmetry": 0.09, "isotope": "14N", "quadrupole_coupling_size_MHz": 3.08, "highest_NQR_line_MHz": 2.38}, "H1": {"Vzz_1e21_V_per_m2": 2.89, "asymmetry": 0.05, "isotope": "2H", "quadrupole_coupling_size_MHz": 0.199, "highest_NQR_line_MHz": 0.152}, "H2": {"Vzz_1e21_V_per_m2": 2.87, "asymmetry": 0.08, "isotope": "2H", "quadrupole_coupling_size_MHz": 0.199, "highest_NQR_line_MHz": 0.153}, "H3": {"Vzz_1e21_V_per_m2": 2.74, "asymmetry": 0.09, "isotope": "2H", "quadrupole_coupling_size_MHz": 0.19, "highest_NQR_line_MHz": 0.146}, "H4": {"Vzz_1e21_V_per_m2": 2.86, "asymmetry": 0.03, "isotope": "2H", "quadrupole_coupling_size_MHz": 0.197, "highest_NQR_line_MHz": 0.149}, "S": {"Vzz_1e21_V_per_m2": 16.4, "asymmetry": 0.25, "isotope": "33S", "quadrupole_coupling_size_MHz": 27.5, "highest_NQR_line_MHz": 13.9}, "Cl": {"Vzz_1e21_V_per_m2": -0.139, "asymmetry": 0.89, "Vzz_axis": "at 35° to its shortest bond (to O)", "isotope": "35Cl", "quadrupole_coupling_size_MHz": 0.274, "highest_NQR_line_MHz": 0.154}}}, "ground_state": {"method": "r²SCAN+rVV10", "program": "dft", "energy_above_hull_meV_per_atom": 508, "magnetic_order": "none"}, "notes_on_the_results": {"notes": ["By Löwdin's projections, Cl's p orbital along the axis of Vzz holds 1.01 electrons, and the two across it 1.01 each on average. These counts move charge from anions to cations, so they compare only between sites with like neighbours, and to about 0.03 electron. In our tests an imbalance of under 0.2 electron followed the gradient poorly.", "Where the asymmetry is near 1, Vzz's sign and axis say little.", "The remaining notes are on the crystal's structure and ground state.", "Its volume ends 7% smaller and its cell's c ends 6% shorter than in the measured structure from which it began. The calculation leaves out thermal and zero-point expansion."]}, "run_times": {"this_property": ["r²SCAN+rVV10 single point with electric field gradients (60 atoms, 63 k-points): 29 s on 16 vCPUs (AMD EPYC).", "r²SCAN+rVV10 single point (60 atoms, 63 k-points): 38 s on 16 vCPUs (AMD EPYC).", "Together these used 18 vCPU-minutes."]}}